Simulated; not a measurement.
{"formula": "Pb2MnTeO6", "space_group": "Fm-3m", "property": "infrared spectrum", "method": {"name": "r²SCAN+U (U = 1.7 eV on Mn), from the harmonic vibrations at Γ and the Born charges, with those charges from Berry phases, and with the electronic permittivity in HSE06", "program": "dft", "known_error": "In our tests of r²SCAN on 200 measured infrared and Raman lines of 41 crystals, half of the frequencies were within 1.6% and nine in ten within 7%, soft ones worst, but no intensity was compared with a measurement; none of those tests was on a magnet."}, "notes": ["In our tests HSE06's electronic permittivity was 5% below the measured one in MnO, and 7 to 25% below PBEsol+U's in four oxides.", "By symmetry, the optical modes are A1g + Eg + 2T2g, seen in Raman spectra alone; 4T1u, seen in infrared spectra alone; and T1g + T2u, seen in neither.", "Only a few kinds of bond are examined in naming a mode's motion, so it may also stretch others.", "The magnetic order has less symmetry than the atoms, and the modes are averaged over its domains, so any splitting that it causes is left out.", "The lines are at their harmonic, transverse frequencies, and a negative one is imaginary. Stability away from Γ wasn't calculated. Intensities are areas, averaged over directions and for a mole of the formula as it's written. A relative one has the largest as 100, and is null where symmetry forbids the line. Only the main shares of the kinetic energy are given.", "The values leave out spin–orbit coupling.", "The remaining notes are on the crystal's structure and ground state.", "In our tests on oxides, the gap in r²SCAN with a U missed measured ones by 0.5 eV on average, and was about as often too wide as too narrow.", "With spin–orbit coupling a gap in r²SCAN+U is usually too narrow, so it needn't be nearer the real one than the gap without.", "r²SCAN+U can choose the wrong magnetic order, or give one to a crystal that really has none."], "caution": "Some of these results are doubtful; see the notes after them.", "values": {"infrared_active_lines": 4, "strongest_line_cm-1": null, "as_calculated_for_the_unstable_structure": {"strongest_line_cm-1": null, "its_intensity_km_per_mol": null, "total_intensity_km_per_mol": 8540, "highest_polar_longitudinal_frequency_cm-1": 701, "lines": [{"frequency_cm-1": -144, "symmetry": "T1g", "relative_intensity": null, "raman_active": false, "kinetic_energy": "O 100%"}, {"frequency_cm-1": -79, "symmetry": "T1u", "relative_intensity": 100, "raman_active": false, "kinetic_energy": "O 43%, Pb 36%, Te 20%"}, {"frequency_cm-1": 11, "symmetry": "T2g", "relative_intensity": null, "raman_active": true, "kinetic_energy": "Pb 98%"}, {"frequency_cm-1": 207, "symmetry": "T1u", "relative_intensity": 66, "raman_active": false, "kinetic_energy": "Mn 78%, O 18%"}, {"frequency_cm-1": 220, "symmetry": "T2u", "relative_intensity": null, "raman_active": false, "kinetic_energy": "O 100%"}, {"frequency_cm-1": 330, "symmetry": "T1u", "relative_intensity": 62, "raman_active": false, "kinetic_energy": "Te 53%, O 35%"}, {"frequency_cm-1": 335, "symmetry": "T2g", "relative_intensity": null, "raman_active": true, "kinetic_energy": "O 98%"}, {"frequency_cm-1": 575, "symmetry": "Eg", "relative_intensity": null, "raman_active": true, "kinetic_energy": "O 100%", "motion": "stretches Te–O"}, {"frequency_cm-1": 644, "symmetry": "T1u", "relative_intensity": 77, "raman_active": false, "kinetic_energy": "O 91%", "motion": "stretches Te–O"}, {"frequency_cm-1": 692, "symmetry": "A1g", "relative_intensity": null, "raman_active": true, "kinetic_energy": "O 100%", "motion": "stretches Te–O"}]}}, "structure": {"cell": {"a": 8.099}, "sites": [["Pb", "8c", 0.25, 0.25, 0.25], ["Mn", "4a", 0, 0, 0], ["Te", "4b", 0.5, 0.5, 0.5], ["O", "24e", 0.262, 0, 0]], "relaxed_in": "r²SCAN+U (U = 1.7 eV on Mn)", "starting_structure": "a calculated one from the Open Quantum Materials Database"}, "ground_state": {"method": "r²SCAN+U", "program": "dft", "energy_above_hull_meV_per_atom": 27, "magnetic_order": "antiferromagnetic"}, "notes_on_the_results": {"notes": ["The mode at 79i cm⁻¹ would give the strongest line if its frequency were real. No line or strength counts as a value, since the structure is unstable.", "The Born charges, as means over directions and each element's atoms, are 3.86 for Pb, 2.77 for Mn, 4.84 for Te and −2.55 for O.", "An imaginary frequency means that in r²SCAN+U the crystal would distort along that vibration. Moving the atoms along the vibration at 144i cm⁻¹ would lower the space group to I4/m, R-3 or C2/m, or further, depending on how its components are combined."]}, "run_times": {"this_property": ["r²SCAN+U finite-difference Γ-point phonons with their ground state (20 atoms, 64 k-points, spin-polarised): 82 s on 16 vCPUs (AMD EPYC).", "r²SCAN+U single point with Berry-phase polarisation, 5 runs (20 atoms, 100 k-points, spin-polarised): 15 to 33 s each on 4 vCPUs (AMD EPYC), summing to 2.4 min.", "r²SCAN+U single point with Berry-phase polarisation, 8 runs (20 atoms, 100 k-points, spin-polarised): 9 to 29 s each on 16 vCPUs (AMD EPYC), summing to 2.3 min.", "HSE06 single point (20 atoms, 3×3×3 k-mesh, spin-polarised): 21 s on 16 vCPUs (AMD EPYC).", "HSE06 DFPT permittivity and Born charges with their ground state (20 atoms, 3×3×3 k-mesh, further k-points of its own for the field's response, spin-polarised): 3.4 min on 32 vCPUs (AMD EPYC).", "Together these used 3.0 vCPU-hours."]}}